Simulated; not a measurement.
{"formula": "CrRu2Ir5", "space_group": "Fmm2", "property": "Mössbauer parameters", "of": {"nucleus": "99Ru"}, "method": {"name": "r²SCAN", "program": "dft", "known_error": "In our tests its isomer shifts missed 11 measured ones by 0.06 mm/s on average, of a range of 1.9."}, "notes": ["The parameters are for atoms at rest. Velocities are for the γ ray of 89.4 keV. The coupling is eQVzz, for the excited level's tabulated quadrupole moment Q of +231 mb (Stone, IAEA, INDC(NDS)-0833, 2021).", "The hyperfine field rests on the calculated magnetic order, leaves out its orbital and dipolar parts, which can be as large, and isn't given as a value. In our tests on two oxides, with parallel spins, it was 0.9 and 2.9 times the measured one.", "The isomer shift is against Ru metal, from the density at the nucleus by a straight line that is fitted to the measured shifts of 11 sites. Four of those are complex ions, which we calculated in salts of our own choice. We haven't compared this nucleus's calculated couplings with measured ones.", "Spin–orbit coupling is left out, which can move the gradients at and beside Ir. In our tests it moved some heavy elements' by next to nothing, and Bi's in Bi₂Se₃ by over half.", "The gradients are those of the magnetic state, whose order, uneven filling of the orbitals or slight distortion can give a site a gradient or an asymmetry that the structure's symmetry forbids.", "The remaining notes are on the crystal's structure and ground state.", "r²SCAN puts the magnetic metals Cr, Fe and Co too low in energy beside many of their compounds, so one that has been made can seem unstable, most of all where that element is among its competing phases.", "r²SCAN can give a metal moments that are too large, or that the real one lacks, and can choose the wrong order."], "caution": "Some of these results are doubtful; see the notes after them.", "structure": {"cell": {"a": 5.43, "b": 8.661, "c": 9.416}, "sites": [["Cr", "4a", 0, 0, 0], ["Ru", "8c", 0, 0.2503, 0.1666], ["Ir", "4a", 0, 0, 0.5014], ["Ir", "8b", 0.25, 0.25, 0.4174], ["Ir", "8d", 0.2491, 0, 0.7483]], "relaxed_in": "r²SCAN", "starting_structure": "a calculated one from the Alexandria database"}, "values": {"sites": {"Ru": {"isomer_shift_mm_per_s": -0.13, "quadrupole_coupling_mm_per_s": -0.07, "Vzz_1e21_V_per_m2": -0.88, "asymmetry": 0.03, "Vzz_axis": "towards a neighbouring Cr", "contact_hyperfine_field_T": null}}}, "ground_state": {"method": "r²SCAN", "program": "dft", "energy_above_hull_meV_per_atom": 33, "magnetic_order": "antiferromagnetic"}, "notes_on_the_results": {"notes": ["At Ru, a coarser mesh of k-points changes the quadrupole coupling by 0.01 mm/s.", "At Ru the calculation gives a contact hyperfine field of size 0.7 T.", "By Löwdin's projections, Ru's d orbitals hold 7.22 electrons, and dxy + dx²−y² − (dxz + dyz)/2 − dz² is −0.05, with z along the axis of Vzz. These counts move charge from anions to cations, so they compare only between sites with like neighbours, and to about 0.03 electron. A positive imbalance makes Vzz more positive, but uneven p orbitals, which aren't counted, often outweigh it."]}, "run_times": {"this_property": ["r²SCAN single point with electric field gradients, 2 runs (16 atoms, spin-polarised): 44 s (480 k-points) and 67 s (1,008 k-points) on 16 vCPUs (AMD EPYC).", "r²SCAN single point (16 atoms, 480 k-points, spin-polarised): 78 s on 16 vCPUs (Intel Xeon).", "Together these used 50 vCPU-minutes."]}}